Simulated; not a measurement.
{"formula": "ScPtGa5", "space_group": "P4/mmm", "property": "plasma frequency and Fermi velocity", "method": {"name": "r²SCAN", "program": "The DFT code and BoltzTraP2 26.3.1", "known_error": "In our tests on 28 metals, its plasma frequencies missed the measured ones by 13% in the median and were mostly too high, most of all in the magnets Fe and FeSn, at 1.7 and 2.6 times the measured."}, "notes": ["BoltzTraP2 interpolated the bands from 396 irreducible k-points. The sums over the Fermi surface are at 300 K, without spin–orbit coupling. The plasma frequency is Drude's, unscreened. All electrons are taken to have one mean free path λ, which isn't calculated. Correlations that make electrons heavier are left out."], "values": {"plasma_frequency_eV": 5.97, "rms_fermi_velocity_1e5_m_per_s": 8.78, "resistivity_times_mean_free_path_1e-16_ohm_m2": 12.5, "lowest_plasma_frequency_eV": 4.06, "highest_plasma_frequency_eV": 6.73, "resistivity_times_mean_free_path_along_best_axis_1e-16_ohm_m2": 10.0, "resistivity_times_mean_free_path_along_worst_axis_1e-16_ohm_m2": 25.4}, "structure": {"cell": {"a": 4.265, "c": 6.643}, "sites": [["Sc", "1a", 0, 0, 0], ["Pt", "1b", 0, 0, 0.5], ["Ga", "1c", 0.5, 0.5, 0], ["Ga", "4i", 0, 0.5, 0.2879]], "relaxed_in": "r²SCAN", "starting_structure": "a calculated one from the Alexandria database"}, "ground_state": {"method": "r²SCAN", "program": "dft", "energy_above_hull_meV_per_atom": 26, "magnetic_order": "none"}, "notes_on_the_results": {"notes": ["The plasma frequency is 6.73 eV in the ab plane and 4.06 along c, with a root mean square of 5.97. On their own k-mesh, these sums have 0.31 states per eV and atom at the Fermi level.", "The resistivity times λ is 10.0 × 10⁻¹⁶ Ω m² in the ab plane and 25.4 along c, with a harmonic mean of 12.5."]}, "run_times": {"this_property": ["r²SCAN single point with band energies, 2 runs (7 atoms, 384 k-points): 13 s (bands at 75 k-points) and 13 s (bands at 168 k-points) on 4 vCPUs (AMD EPYC).", "r²SCAN single point with band energies, 3 runs (7 atoms, 384 k-points): from 7 s (bands at 396 k-points) to 8 s (bands at 320 k-points) on 16 vCPUs (AMD EPYC), summing to 23 s.", "BoltzTraP2, band interpolation and Boltzmann transport, 3 runs (7 atoms, 4 bands): from 13 s (75 irreducible k-points) to 14 s (396 irreducible k-points) on 4 vCPUs (AMD EPYC), summing to 40 s.", "Together these used 11 vCPU-minutes."]}}